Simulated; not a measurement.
{"formula": "LaMg7Zn5", "space_group": "Imm2", "property": "plasma frequency and Fermi velocity", "method": {"name": "r²SCAN", "program": "The DFT code and BoltzTraP2 26.3.1", "known_error": "In our tests on 28 metals, its plasma frequencies missed the measured ones by 13% in the median and were mostly too high, most of all in the magnets Fe and FeSn, at 1.7 and 2.6 times the measured."}, "notes": ["BoltzTraP2 interpolated the bands from 991 irreducible k-points. The sums over the Fermi surface are at 300 K, without spin–orbit coupling. The plasma frequency is Drude's, unscreened. All electrons are taken to have one mean free path λ, which isn't calculated. Correlations that make electrons heavier are left out."], "values": {"plasma_frequency_eV": 4.45, "rms_fermi_velocity_1e5_m_per_s": 7.35, "resistivity_times_mean_free_path_1e-16_ohm_m2": 20.0, "lowest_plasma_frequency_eV": 3.64, "highest_plasma_frequency_eV": 5.69, "resistivity_times_mean_free_path_along_best_axis_1e-16_ohm_m2": 13.3, "resistivity_times_mean_free_path_along_worst_axis_1e-16_ohm_m2": 27.6}, "structure": {"cell": {"a": 5.43, "b": 9.62, "c": 9.727}, "sites": [["La", "2a", 0, 0, 0], ["Mg", "2a", 0, 0, 0.3422], ["Mg", "2a", 0, 0, 0.6462], ["Mg", "2b", 0, 0.5, 0.2734], ["Mg", "4d", 0, 0.291, 0.4983], ["Mg", "4d", 0, 0.349, 0.9914], ["Zn", "2b", 0, 0.5, 0.7113], ["Zn", "8e", 0.249, 0.2555, 0.7463]], "relaxed_in": "r²SCAN", "starting_structure": "a calculated one from the Alexandria database"}, "ground_state": {"method": "r²SCAN", "program": "dft", "energy_above_hull_meV_per_atom": 1, "magnetic_order": "none"}, "notes_on_the_results": {"notes": ["The plasma frequency is 5.69 eV along a, 3.69 along b and 3.64 along c, with a root mean square of 4.45. On their own k-mesh, these sums have 0.27 states per eV and atom at the Fermi level.", "The resistivity times λ is 13.3 × 10⁻¹⁶ Ω m² along a, 25.5 along b and 27.6 along c, with a harmonic mean of 20.0."]}, "run_times": {"this_property": ["r²SCAN single point with band energies, 7 runs (13 atoms, 160 k-points): from 11 s (bands at 59 k-points) to 59 s (bands at 991 k-points) on 16 vCPUs (AMD EPYC), summing to 4.0 min.", "BoltzTraP2, band interpolation and Boltzmann transport, 4 runs (13 atoms): from 6 s (5 bands, 59 irreducible k-points) to 15 s (6 bands, 991 irreducible k-points) on 4 vCPUs (AMD EPYC), summing to 36 s.", "Together these used 67 vCPU-minutes."]}}